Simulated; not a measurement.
{"formula": "PdGaSn", "space_group": "F-43m", "property": "orbital make-up of the electronic states", "method": {"name": "r²SCAN, with Löwdin's projections of the states", "program": "our DFT code", "known_error": "In our tests on 61 crystals, our DFT code and VASP agreed within 0.05 eV on a centre and 1 point on a share nine times in ten, but another choice of orbitals often changes a share by 10 to 60% of itself, and typically moves a centre by 0.1 eV, or by 0.3 for an early metal's d and 0.7 for a metal's p."}, "notes": ["Our DFT code projects the states on free atoms' orbitals, made orthogonal by Löwdin's method, and our own script averages over energy, so counts and shares are approximate.", "A shell's centre is the mean energy of the middle 80% of its filled states, over all its element's atoms, and its marks are the means around their 10% and 90% points. Its count includes its share of the bonds, so a formally empty shell has one too.", "Energies are from the Fermi level, and states are counted down to −12 eV, or −17 for Ga 4s, Ga 4p, Sn 5s and Sn 5p. A shell may have gaps between its marks, so its centre is a mean and needn't be a level. Weight in a distant band can pull a mark far out, and the centre too.", "Densities of states are of both spins, and are converged to about 5%, except beside narrow peaks and in dips. Those at the Fermi level are averaged over about 0.1 eV, so beside a steep edge they take in its tail.", "The rest of the states lies in shells that aren't named, such as most elements' outer s, or in no orbital, as between the atoms. Most metals' empty p shells aren't projected on, so their neighbours' counts and shares take in part of that weight.", "These states are calculated without spin–orbit coupling, which would split Sn 5p.", "The remaining notes are on the crystal's structure and ground state.", "r²SCAN puts grey tin, the reference for Sn, about 0.1 eV per atom too far below white tin, the metal (against the real difference in Mehl et al., arXiv:2010.07168). So a metal's formation energy can be about 0.1 eV too high for each Sn atom, as our fit to measured intermetallics also finds, with a wide scatter. That changes its energy above the hull only where elemental Sn is a competing phase."], "structure": {"cell": {"a": 6.207}, "sites": [["Pd", "4a", 0, 0, 0], ["Ga", "4c", 0.25, 0.25, 0.25], ["Sn", "4d", 0.75, 0.75, 0.75]], "relaxed_in": "r²SCAN", "starting_structure": "a calculated one from the Open Quantum Materials Database"}, "values": {"filled_shells": {"Pd 4d": {"electrons_per_atom": 9.3, "centre_eV": -3.91, "lower_mark_eV": -5.5, "upper_mark_eV": -2.4}, "Ga 4s": {"electrons_per_atom": 1.2, "centre_eV": -6.29, "lower_mark_eV": -9.4, "upper_mark_eV": -1.4}, "Ga 4p": {"electrons_per_atom": 2.0, "centre_eV": -3.68, "lower_mark_eV": -8.7, "upper_mark_eV": -0.7}, "Sn 5s": {"electrons_per_atom": 1.3, "centre_eV": -7.58, "lower_mark_eV": -9.9, "upper_mark_eV": -1.8}, "Sn 5p": {"electrons_per_atom": 2.4, "centre_eV": -3.55, "lower_mark_eV": -7.4, "upper_mark_eV": -0.7}}, "states_at_the_fermi_level_per_eV_per_atom": 0.33, "mean_states_per_eV_per_atom_in_ranges_from_the_fermi_level": {"−1.5 to 0 eV": 0.39, "−0.3 to 0 eV": 0.3, "0 to 0.3 eV": 0.34, "0 to 1.5 eV": 0.32}, "shares_at_the_fermi_level_percent": {"Sn 5p": 35, "Ga 4p": 28, "Pd 4d": 16, "Ga 4s": 8, "Sn 5s": 7, "the rest": 5}, "states_at_the_fermi_level_per_eV_per_atom_of_its_element": {"Pd 4d": 0.16, "Ga 4s": 0.081, "Ga 4p": 0.28, "Sn 5s": 0.065, "Sn 5p": 0.34}}, "ground_state": {"method": "r²SCAN", "program": "our DFT code", "energy_above_hull_meV_per_atom": 48, "magnetic_order": "none"}, "notes_on_the_results": {"notes": ["Within 1.5 eV of the Fermi level the density of states, per eV and atom and averaged over about 0.1 eV, is highest (0.48) at −0.85 eV. Within 1.5 eV of the Fermi level it is lowest (0.29) at −0.20 eV."]}, "run_times": {"this_property": ["Our DFT code, r²SCAN single point with density of states (3 atoms, 10×10×10 k-mesh, 18×18×18 k-mesh for the density of states): 15 s on 4 vCPUs (AMD EPYC)."]}}